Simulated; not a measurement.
{"material": "amorphous SiO₂/largely crystalline HfO₂ with an oxide layer of 50% Pr and 50% W", "family": "dipole layers between amorphous silica and largely crystalline hafnia", "design": {"dopant": "Pr", "codopant": "W", "share": 50}, "added_cations_1e14_per_cm2": {"Pr": 3.63, "W": 3.63}, "method": "Learned potentials made this structure. NEP89 quenched the two films, and PET-MAD relaxed them, and then, with every mass set to 25 u, melted the middle of the stack at 5000 K, held it at 3200 K for 4.5 ps, cooled it to 1400 K in 9 ps and then to 100 K, and relaxed it. r²SCAN in our DFT code at 500 eV (PAW, Γ point, dipole correction) then relaxed it for up to 12 steps, towards 0.12 eV/Å. Atoms tagged 0 stayed where the potentials put them, and those tagged 2 moved as one body. The undoped stacks' and crystalline oxides' values were calculated beforehand in our DFT code, with the same PAW files. A threshold shift is the vacuum step of a blank, which is the same stack with a layer of HfO₂, less this stack's. The learned potential is poor for open 4f shells, so it melted La in place of Pr, and only the DFT relaxation tells the two apart. There Pr is trivalent, with its 4f electrons held in the core, so their levels are left out of the gap.", "check_against_measurements": "This method missed its check: for six elements, differences between mean shifts were 0.32 V off, where 0.25 was allowed and predicting no change gives 0.44. That supports a large change's direction, and not its size. The other quantities are unchecked. No measured shift was compared for Pr. No measured shift was compared for W.", "limits": "There is no silicon channel, gate metal or fixed charge, and the layer was put at the interface by hand. The potentials have no explicit long-range electrostatics. PET-MAD's energies favour large dipoles more than r²SCAN's do, so it probably exaggerates differences between layers. The slab's free faces can set its gap. The melt's height is fixed by an assumed volume for each oxide, which the added thickness mostly repeats.", "note": "This is one small glass. Its step scatters from glass to glass by 0.6 to 1.2 V, depending on the layer, so only the mean of many is a prediction. A state's shares are as our DFT code divides it among the atoms, and another division would give other shares.", "caution": "Some of these results are doubtful; see the notes after them.", "zero_of_the_shifts": "The blank only adds HfO₂ to HfO₂, which should shift nothing, yet its vacuum step lies 0.26 ± 0.05 V from that of the stack with no layer, for an unknown cause. So the zero of these shifts is unsure by about that much, and those from the blank were mostly more negative than the measured ones.", "threshold_shift_of_all_cells_V": {"mean": -0.408, "standard_error": 0.081, "cells": 127, "mean_from_the_stack_with_no_layer": -0.145}, "r2SCAN": {"vacuum_step_hafnia_less_silica_eV": -0.286, "slab_gap_eV": 2.37, "highest_filled_state_shares": {"Si": 0.0, "O": 0.94, "Hf": 0.05, "Pr": 0.01, "W": 0.0}, "lowest_empty_state_shares": {"Si": 0.02, "O": 0.38, "Hf": 0.0, "Pr": 0.0, "W": 0.6}, "threshold_shift_V": -1.254, "largest_force_left_eV_per_angstrom": 0.094, "dopants": {"Pr": {"effective_coordination_number": 6.14, "oxygen_bond_angstrom": 2.433, "share_of_its_oxygens_on_Si": 0.33, "share_of_its_oxygens_on_Hf": 0.42}, "W": {"effective_coordination_number": 4.49, "oxygen_bond_angstrom": 1.828, "share_of_its_oxygens_on_Si": 0.42, "share_of_its_oxygens_on_Hf": 0.16}}, "Si_O_Si_bridges": 42, "oxygens_on_one_Si": 12, "O_O_bonds": 0}, "structure_from_the_learned_potentials": {"cell_angstrom": [10.5, 10.5, 31.0], "elements": "Si O Si O O O O Si Si Si O Si Si O O O O O Si O O O Si Si O O Si O O Si Si O Si O O O O O Si O O Si O O O O O Si Si O O O O Si Si O O O O O O Si Si O O O O Si O Si O O O Hf Hf O Hf Hf O Hf Hf O O O O O O O O O Hf Hf Hf O O O O O O O Hf Hf Hf Hf O O O O Hf O O O Hf O O Hf O O O O O Hf O O O O O Hf O O O O Hf O Hf Hf Hf Hf O O O O O Hf Pr O W W O O O O O O O O O O Pr O O O O Pr O O W Pr O W", "tags": "11111001000011011001110101010110000100111000010100101100000111001011101122211121121121111122211112121112121211111212221211212212111211111211122111111111111111111111111111", "positions_angstrom": [[8.042, 6.211, 10.052], [4.618, 2.784, 14.403], [0.112, 5.19, 9.945], [4.385, 10.162, 11.457], [7.104, 0.8, 9.796], [4.228, 0.771, 6.33], [3.615, 0.023, 8.685], [1.55, 7.052, 11.731], [8.544, 1.323, 6.446], [1.654, 8.799, 6.951], [7.317, 7.693, 6.428], [6.32, 3.353, 6.483], [6.024, 4.654, 11.062], [6.732, 3.351, 10.439], [10.498, 6.438, 8.872], [5.673, 9.72, 19.948], [0.633, 5.739, 11.38], [3.289, 8.769, 6.781], [4.272, 9.977, 7.3], [0.042, 5.856, 15.778], [8.63, 9.953, 14.988], [3.428, 1.827, 12.308], [1.027, 1.058, 6.162], [6.201, 2.13, 9.508], [3.034, 5.487, 8.347], [4.676, 1.905, 10.035], [7.544, 6.204, 7.07], [0.645, 8.365, 11.42], [8.376, 9.32, 8.311], [4.916, 9.687, 12.916], [5.273, 1.414, 15.021], [3.107, 3.1, 7.457], [0.102, 6.146, 7.292], [7.594, 2.522, 5.898], [7.888, 10.376, 6.031], [9.45, 1.994, 14.596], [9.104, 5.886, 6.763], [1.35, 9.315, 8.492], [3.674, 1.01, 10.943], [9.403, 10.152, 10.505], [3.008, 4.388, 11.184], [2.081, 4.222, 7.992], [1.308, 1.248, 7.767], [0.946, 4.78, 6.984], [2.177, 1.953, 5.384], [9.036, 4.879, 10.033], [8.712, 1.345, 8.091], [3.233, 7.59, 14.337], [7.343, 9.203, 7.031], [6.665, 4.953, 6.49], [4.629, 0.196, 14.159], [1.139, 9.95, 5.904], [6.515, 9.468, 12.889], [3.414, 5.563, 9.994], [8.544, 0.18, 9.215], [5.803, 9.532, 7.422], [6.145, 2.661, 7.961], [0.892, 7.412, 6.642], [7.179, 6.339, 8.649], [5.272, 4.271, 12.454], [1.121, 4.025, 9.357], [8.381, 0.982, 15.429], [2.012, 0.276, 8.879], [4.918, 3.121, 5.646], [4.851, 1.154, 16.57], [10.025, 1.533, 5.802], [2.122, 0.856, 10.372], [9.53, 8.699, 11.341], [7.076, 5.832, 11.287], [3.613, 2.255, 6.156], [2.82, 6.911, 10.684], [9.021, 8.559, 12.877], [2.067, 9.639, 23.768], [9.073, 7.968, 24.898], [0.334, 5.531, 23.289], [0.3, 6.36, 21.444], [9.088, 2.542, 22.59], [9.144, 2.248, 18.627], [9.082, 4.542, 23.795], [3.509, 4.256, 20.117], [5.677, 7.856, 21.076], [7.323, 6.723, 25.026], [6.103, 7.216, 19.192], [7.353, 1.066, 22.516], [5.571, 1.575, 24.472], [1.963, 5.551, 19.767], [5.538, 1.636, 20.88], [5.52, 4.196, 19.636], [0.498, 3.41, 18.768], [7.393, 8.865, 21.579], [3.814, 0.24, 24.305], [7.315, 0.239, 24.316], [5.57, 7.976, 24.891], [3.746, 8.783, 21.305], [3.881, 3.683, 22.154], [0.223, 0.965, 19.08], [2.416, 2.479, 20.527], [3.825, 9.162, 25.608], [8.605, 4.07, 19.564], [9.073, 1.572, 24.488], [0.478, 9.487, 18.797], [1.915, 1.91, 18.36], [4.085, 0.248, 20.678], [3.833, 5.534, 23.288], [3.931, 6.14, 21.257], [2.072, 1.576, 24.47], [7.199, 6.178, 21.307], [2.062, 7.069, 23.091], [7.108, 5.431, 19.374], [3.609, 1.096, 22.491], [8.868, 1.75, 20.686], [4.125, 6.713, 15.327], [2.0, 2.574, 22.619], [5.584, 4.548, 23.785], [8.018, 4.743, 14.684], [0.312, 0.238, 24.315], [5.564, 7.068, 23.086], [3.823, 6.721, 25.029], [3.657, 0.777, 18.853], [0.319, 9.158, 25.616], [10.087, 8.575, 17.304], [7.379, 0.341, 20.548], [7.312, 9.16, 25.616], [9.164, 6.596, 19.536], [2.082, 4.546, 23.786], [0.324, 6.717, 25.035], [7.335, 3.609, 22.284], [7.338, 5.532, 23.288], [0.222, 3.828, 21.845], [7.113, 1.497, 18.795], [8.841, 1.05, 16.959], [5.572, 9.64, 23.756], [5.392, 2.445, 18.162], [2.263, 8.372, 19.018], [10.455, 4.905, 19.983], [9.161, 7.877, 21.094], [5.647, 2.655, 22.708], [2.069, 7.971, 24.896], [6.081, 3.724, 16.956], [7.696, 6.005, 17.369], [0.37, 1.34, 22.562], [9.076, 7.064, 23.09], [9.067, 9.635, 23.77], [2.166, 7.434, 20.85], [3.652, 9.362, 17.224], [1.956, 7.081, 13.318], [3.492, 3.624, 12.822], [0.782, 1.965, 14.685], [3.114, 4.783, 14.04], [4.987, 5.322, 10.007], [8.741, 7.595, 10.457], [1.754, 10.459, 17.432], [6.558, 6.866, 13.737], [9.146, 3.716, 16.974], [3.468, 3.331, 18.298], [2.468, 8.605, 15.345], [0.483, 8.765, 20.811], [8.782, 9.482, 19.567], [5.585, 4.974, 15.1], [1.123, 0.304, 14.346], [1.544, 2.968, 13.429], [8.542, 7.384, 15.353], [6.904, 1.483, 14.96], [0.153, 8.473, 15.026], [6.328, 8.807, 15.624], [4.144, 8.315, 13.211], [7.35, 8.331, 14.203], [7.822, 8.457, 17.583], [1.43, 2.373, 16.288], [8.912, 5.249, 16.112]]}, "structure_after_r2SCAN": {"cell_angstrom": [10.5, 10.5, 31.0], "elements": "Si O Si O O O O Si Si Si O Si Si O O O O O Si O O O Si Si O O Si O O Si Si O Si O O O O O Si O O Si O O O O O Si Si O O O O Si Si O O O O O O Si Si O O O O Si O Si O O O Hf Hf O Hf Hf O Hf Hf O O O O O O O O O Hf Hf Hf O O O O O O O Hf Hf Hf Hf O O O O Hf O O O Hf O O Hf O O O O O Hf O O O O O Hf O O O O Hf O Hf Hf Hf Hf O O O O O Hf Pr O W W O O O O O O O O O O Pr O O O O Pr O O W Pr O W", "tags": "11111001000011011001110101010110000100111000010100101100000111001011101122211121121121111122211112121112121211111212221211212212111211111211122111111111111111111111111111", "positions_angstrom": [[8.068, 6.246, 10.048], [4.493, 3.036, 14.316], [0.133, 5.208, 9.962], [4.319, 10.306, 11.374], [7.102, 0.836, 9.795], [4.228, 0.771, 6.33], [3.615, 0.023, 8.685], [1.576, 7.162, 11.658], [8.544, 1.323, 6.446], [1.654, 8.799, 6.951], [7.317, 7.693, 6.428], [6.32, 3.353, 6.483], [6.021, 4.757, 11.017], [6.703, 3.423, 10.419], [10.498, 6.438, 8.872], [5.615, 10.219, 19.602], [0.674, 5.826, 11.36], [3.289, 8.769, 6.781], [4.272, 9.977, 7.3], [0.005, 6.262, 15.405], [8.599, 10.322, 14.71], [3.383, 1.994, 12.248], [1.027, 1.058, 6.162], [6.195, 2.171, 9.515], [3.034, 5.487, 8.347], [4.643, 1.999, 9.97], [7.544, 6.204, 7.07], [0.655, 8.454, 11.323], [8.376, 9.32, 8.311], [4.886, 9.906, 12.828], [5.238, 1.69, 14.87], [3.107, 3.1, 7.457], [0.102, 6.146, 7.292], [7.594, 2.522, 5.898], [7.888, 10.376, 6.031], [9.351, 2.363, 14.25], [9.104, 5.886, 6.763], [1.35, 9.315, 8.492], [3.619, 1.162, 10.901], [9.441, 10.216, 10.468], [3.029, 4.5, 11.074], [2.081, 4.222, 7.992], [1.308, 1.248, 7.767], [0.946, 4.78, 6.984], [2.177, 1.953, 5.384], [9.055, 4.911, 10.068], [8.712, 1.345, 8.091], [3.211, 7.827, 14.268], [7.343, 9.203, 7.031], [6.665, 4.953, 6.49], [4.59, 0.443, 14.05], [1.139, 9.95, 5.904], [6.497, 9.784, 12.742], [3.452, 5.671, 9.948], [8.544, 0.18, 9.215], [5.803, 9.532, 7.422], [6.145, 2.661, 7.961], [0.892, 7.412, 6.642], [7.179, 6.339, 8.649], [5.241, 4.44, 12.4], [1.114, 4.032, 9.353], [8.339, 1.349, 15.148], [2.012, 0.276, 8.879], [4.918, 3.121, 5.646], [4.867, 1.462, 16.425], [10.025, 1.533, 5.802], [2.083, 0.945, 10.329], [9.549, 8.761, 11.269], [7.1, 5.899, 11.284], [3.613, 2.255, 6.156], [2.838, 7.029, 10.605], [9.015, 8.713, 12.785], [1.997, 10.178, 23.415], [9.003, 8.507, 24.545], [0.264, 6.07, 22.937], [0.222, 6.891, 21.086], [9.016, 3.078, 22.243], [9.104, 2.733, 18.302], [9.012, 5.08, 23.442], [3.424, 4.781, 19.764], [5.627, 8.364, 20.731], [7.254, 7.262, 24.673], [6.073, 7.708, 18.844], [7.256, 1.603, 22.166], [5.501, 2.114, 24.12], [1.895, 6.091, 19.417], [5.468, 2.168, 20.482], [5.453, 4.678, 19.345], [0.45, 3.932, 18.432], [7.335, 9.379, 21.248], [3.744, 0.779, 23.952], [7.245, 0.778, 23.964], [5.5, 8.515, 24.539], [3.705, 9.285, 21.01], [3.806, 4.225, 21.815], [0.186, 1.49, 18.76], [2.326, 3.054, 20.192], [3.756, 9.701, 25.255], [8.556, 4.571, 19.243], [9.004, 2.11, 24.135], [0.478, 10.018, 18.458], [1.861, 2.432, 18.007], [4.032, 0.731, 20.373], [3.764, 6.073, 22.935], [3.878, 6.663, 20.9], [2.002, 2.114, 24.117], [7.127, 6.693, 20.966], [1.992, 7.608, 22.738], [7.037, 5.885, 19.065], [3.556, 1.647, 22.14], [8.819, 2.248, 20.365], [4.088, 6.964, 15.274], [1.926, 3.123, 22.272], [5.514, 5.087, 23.432], [7.958, 5.16, 14.383], [0.243, 0.776, 23.962], [5.494, 7.607, 22.733], [3.753, 7.26, 24.676], [3.555, 1.274, 18.589], [0.249, 9.696, 25.264], [10.126, 8.999, 17.032], [7.34, 0.835, 20.225], [7.243, 9.7, 25.264], [9.065, 7.138, 19.185], [2.013, 5.084, 23.434], [0.254, 7.256, 24.682], [7.261, 4.143, 21.932], [7.268, 6.071, 22.935], [0.152, 4.364, 21.5], [7.111, 1.943, 18.476], [8.85, 1.476, 16.652], [5.502, 10.18, 23.403], [5.35, 2.868, 17.99], [2.287, 8.92, 18.717], [10.395, 5.422, 19.629], [9.124, 8.41, 20.751], [5.57, 3.194, 22.35], [2.0, 8.51, 24.544], [6.068, 4.062, 16.726], [7.632, 6.37, 17.076], [0.301, 1.88, 22.222], [9.006, 7.604, 22.737], [8.997, 10.174, 23.418], [2.119, 7.952, 20.514], [3.66, 9.831, 16.974], [1.97, 7.3, 13.231], [3.429, 3.803, 12.764], [0.674, 2.315, 14.38], [3.05, 5.034, 13.912], [5.027, 5.471, 9.951], [8.759, 7.646, 10.41], [1.719, 10.99, 17.099], [6.483, 7.228, 13.639], [9.112, 4.138, 16.646], [3.424, 3.821, 17.965], [2.445, 8.906, 15.195], [0.459, 9.288, 20.473], [8.759, 9.993, 19.255], [5.542, 5.265, 14.873], [1.046, 0.638, 14.139], [1.451, 3.284, 13.092], [8.508, 7.769, 15.218], [6.846, 1.828, 14.707], [0.137, 8.814, 14.791], [6.296, 9.208, 15.506], [4.16, 8.524, 13.153], [7.308, 8.684, 14.087], [7.836, 8.794, 17.391], [1.324, 2.843, 15.938], [8.874, 5.677, 15.794]]}, "notes_on_the_results": {"known_limit": "Where our DFT code holds a lanthanide's 4f shell in the core, it uses pslibrary's PAW files with an added f projector. That projector was set by agreement with VASP, so a repeat in VASP isn't wholly independent. "}, "run_times": ["melt and quench of 2 cells with the learned potential PET-MAD, 64 runs (170 atoms): 2,576 to 5,684 s each on 4 vCPUs (AMD EPYC, Intel Xeon).", "r²SCAN relaxation in our DFT code, 128 runs (170 atoms): 158 to 1,750 s each on 16 vCPUs (AMD EPYC, Intel Xeon).", "HSE06 single point in our DFT code, 4 runs (170 atoms): 580 to 999 s each on 16 vCPUs (AMD EPYC, Intel Xeon)."]}